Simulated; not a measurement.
{"material": "Nb4AlC3", "space_group": "P6_3/mmc (194)", "method": "Plane-wave PAW DFT in our DFT code, on a perfect, fully ordered crystal, which may really be disordered, or stable only at another pressure or temperature. The main method, r²SCAN, relaxed it at 0 K within its space group, and searched its primitive cell for a lower electronic or magnetic state. Its Fermi surface is in r²SCAN, PBEsol, LAK (the meta-GGA of Lebeda, Aschebrock and Kümmel), HSE06 and r²SCAN with spin–orbit coupling, all from that structure and any moments, with no further search. Spin–orbit coupling is left out unless it's named. The interpolated bands were cut into sheets at a row of energies, for a thermal mean at 295 K, and Chambers's formula was summed over the electrons' semiclassical orbits on them, without magnetic breakdown. Except in any section on phonons, the scattering isn't calculated. Every state is assumed to have either the same mean free path λ or the same relaxation time, whose size then cancels from the weak-field Hall coefficient. In r²SCAN with spin–orbit coupling the sheets are the program's coarser ones, since the run with the usual ones failed. The Hall tensors for assumed scattering in r²SCAN with spin–orbit coupling, at 295 K, and any bands' parts of them, come instead from further runs, in which our own code summed the weak-field limit of Chambers's formula over the sheets' triangles, with no orbits. Those sheets were cut at the usual accuracy, though in r²SCAN with spin–orbit coupling without the program's optional refinement.", "definitions": "The Hall tensor R is that of E = (R B) × J, and is negative for electrons. Its mean is a third of its trace. The Hall density is 1/|eR|, from that mean, and counts the carriers only for a single round pocket. ρλ is the resistivity times an equal path, and its mean is that of the mean conductivity. The Hall mobility is the size of the mean R over the mean resistivity, so in an anisotropic metal it mixes directions. It's left out where the anisotropy is extreme, or puts it above the mobility for every choice of axes. The ballistic conductance is per area of the named plane. x lies along a, y in the plane of a and b, and z at right angles to both.", "tests": "Our tests, as shares of a Hall tensor's largest component (or of 0.5e-10 m³/C, if that is more), for assumed scattering: in the main method, finer meshes and sheets moved about 4,000 metals' tensors at 0 K by a median 0.3%, about one in 100 by over 10%, and the worst by 56%. Our own sum over the triangles stands in for the orbits where the usual sheets failed, where ρλ differs over tenfold between directions, or where the tensors at 0 and 295 K lie very far apart. In PBEsol, VASP with BoltzTraP2 repeated 131 cells of up to 8 atoms within a median 2.5% for equal paths and 5% for equal times, though a tenth were over about 20% off, and the worst 73%. The finer settings moved the mean transverse magnetoresistance at 100 T nm by a median 0.3% of itself and up to 20%, where it's over 0.001%. HSE06's k-mesh is twice as coarse as the others', and neither it nor the phonons' meshes were tested.", "lab_check": "Our Hall coefficients missed their lab check, which was fixed beforehand for equal paths. In 15 nonmagnetic compounds at room temperature, two of them silicides and none an aluminide, the main method's differed from the measured ones by a median 59%, with one sign wrong, and 5 of 14 elements' signs were wrong too. For equal times the compounds' differed by 57%, with no sign wrong. With the phonons' own scattering they differed by 39%, with no sign wrong, in the 14 that gave a value. Most of the measurements are of films or were read off figures, and three doubtful ones were left out. Other studies of three of our worst misses, which we looked for only afterwards, differ from those used by up to tenfold and lie nearer to ours, so these figures may overstate our errors up to twofold.", "doubts": ["Some of these results are doubtful; see the notes after them."], "with_the_phonons'_scattering": "Its phonons weren't calculated, so its stability is unchecked too.", "Hall_coefficient_at_295_K_for_assumed_scattering_1e-10_m3_C": {"r²SCAN": {"equal_mean_free_paths": {"field along a": -12.2, "field along c": -3.62, "mean": -9.37}, "equal_relaxation_times": {"field along a": -7.9, "field along c": -3.82, "mean": -6.54}}, "PBEsol": {"equal_mean_free_paths": {"field along a": -12.9, "field along c": -4.26, "mean": -10.0}, "equal_relaxation_times": {"field along a": -8.48, "field along c": -3.95, "mean": -6.97}}, "LAK": {"equal_mean_free_paths": {"field along a": -12.0, "field along c": -3.18, "mean": -9.07}, "equal_relaxation_times": {"field along a": -8.06, "field along c": -3.5, "mean": -6.54}}, "HSE06": {"equal_mean_free_paths": {"field along a": -12.0, "field along c": -3.93, "mean": -9.28}, "equal_relaxation_times": {"field along a": -7.7, "field along c": -3.61, "mean": -6.34}}, "r²SCAN with spin–orbit coupling": {"equal_mean_free_paths": {"field along a": -12.5, "field along c": -3.52, "mean": -9.53}, "equal_relaxation_times": {"field along a": -7.96, "field along c": -3.81, "mean": -6.58}}}, "its_mean_for_equal_paths": {"sign": "All 5 methods with a value have it negative, though they share that assumption.", "range_across_methods_1e-10_m3_C": 0.93, "as_percent_of_their_mean_size": 9.8}, "from_that_mean": {"r²SCAN": {"sign": "as of electrons", "Hall_density_1e22_per_cm3": 0.666, "Hall_density_per_atom": 0.0864, "Hall_mobility_for_each_nm_of_path_cm2_V_s": 4.17}, "PBEsol": {"sign": "as of electrons", "Hall_density_1e22_per_cm3": 0.624, "Hall_density_per_atom": 0.081, "Hall_mobility_for_each_nm_of_path_cm2_V_s": 4.42}, "LAK": {"sign": "as of electrons", "Hall_density_1e22_per_cm3": 0.688, "Hall_density_per_atom": 0.0893, "Hall_mobility_for_each_nm_of_path_cm2_V_s": 4.12}, "HSE06": {"sign": "as of electrons", "Hall_density_1e22_per_cm3": 0.673, "Hall_density_per_atom": 0.0873, "Hall_mobility_for_each_nm_of_path_cm2_V_s": 4.03}, "r²SCAN with spin–orbit coupling": {"sign": "as of electrons", "Hall_density_1e22_per_cm3": 0.655, "Hall_density_per_atom": 0.085, "Hall_mobility_for_each_nm_of_path_cm2_V_s": 4.15}}, "by_band_in_r²SCAN_for_equal_paths": {"about": "The bands near the Fermi level, upwards in energy, but for those with next to no part. Two that a screw axis sticks together on a face of the zone count as one.", "bands": [{"percent_of_the_conductivity": 55.1, "part_of_the_mean_Hall_coefficient_1e-10_m3_C": -4.68}, {"percent_of_the_conductivity": 26.4, "part_of_the_mean_Hall_coefficient_1e-10_m3_C": -0.912}, {"percent_of_the_conductivity": 18.5, "part_of_the_mean_Hall_coefficient_1e-10_m3_C": -3.78}]}, "magnetoresistance": {"about": "The rise of the resistivity in a field, in % and to no finer than 0.001, for equal paths. It depends only on the field times the path. A mean is over fields and currents along x, y and z. These values have no lab check.", "transverse_mean": {"r²SCAN": {"100 T nm": 1.7, "1000 T nm": 45.0}, "PBEsol": {"100 T nm": 1.6, "1000 T nm": 45.0}, "LAK": {"100 T nm": 1.7, "1000 T nm": 45.0}, "HSE06": {"100 T nm": 1.5, "1000 T nm": 43.0}, "r²SCAN with spin–orbit coupling": {"100 T nm": 4.3, "1000 T nm": 110.0}}, "longitudinal_mean": {"r²SCAN": {"100 T nm": 0.78, "1000 T nm": 9.9}, "PBEsol": {"100 T nm": 0.72, "1000 T nm": 9.1}, "LAK": {"100 T nm": 0.81, "1000 T nm": 11.0}, "HSE06": {"100 T nm": 0.71, "1000 T nm": 9.1}, "r²SCAN with spin–orbit coupling": {"100 T nm": 0.54, "1000 T nm": 6.3}}, "in_r²SCAN_at_100_T_nm": {"field along x": {"current along x": 0.65, "current along y": 1.1, "current along z": 2.1}, "field along y": {"current along x": 1.1, "current along y": 0.65, "current along z": 2.1}, "field along z": {"current along x": 1.8, "current along y": 1.8, "current along z": 1.0}}}, "Fermi_surface": {"r²SCAN": {"rho_lambda_1e-16_ohm_m2": {"along a": 18.6, "along c": 38.3, "mean": 22.5}, "mean_speed_1e5_m_s": 4.29, "ballistic_conductance_1e15_S_m2": {"(0001)": 0.24, "(10-10)": 0.371, "(11-20)": 0.376, "(10-11)": 0.37}}, "PBEsol": {"rho_lambda_1e-16_ohm_m2": {"along a": 18.6, "along c": 39.5, "mean": 22.6}, "mean_speed_1e5_m_s": 4.21, "ballistic_conductance_1e15_S_m2": {"(0001)": 0.234, "(10-10)": 0.369, "(11-20)": 0.376, "(10-11)": 0.369}}, "LAK": {"rho_lambda_1e-16_ohm_m2": {"along a": 18.4, "along c": 36.1, "mean": 22.0}, "mean_speed_1e5_m_s": 4.28, "ballistic_conductance_1e15_S_m2": {"(0001)": 0.25, "(10-10)": 0.377, "(11-20)": 0.382, "(10-11)": 0.376}}, "HSE06": {"rho_lambda_1e-16_ohm_m2": {"along a": 18.9, "along c": 40.6, "mean": 23.0}, "mean_speed_1e5_m_s": 5.02, "ballistic_conductance_1e15_S_m2": {"(0001)": 0.228, "(10-10)": 0.363, "(11-20)": 0.369, "(10-11)": 0.363}}, "r²SCAN with spin–orbit coupling": {"rho_lambda_1e-16_ohm_m2": {"along a": 18.7, "along c": 42.1, "mean": 23.0}, "mean_speed_1e5_m_s": 4.22, "ballistic_conductance_1e15_S_m2": {"(0001)": 0.224, "(10-10)": 0.366, "(11-20)": 0.372, "(10-11)": 0.365}}}, "at_0_K": {"Hall_coefficient_1e-10_m3_C": {"r²SCAN": {"equal_mean_free_paths": {"field along a": -12.6, "field along c": -3.12, "mean": -9.41}, "equal_relaxation_times": {"field along a": -7.79, "field along c": -3.72, "mean": -6.43}}}, "largest_change_of_a_component_with_finer_meshes_and_sheets_in_r²SCAN": {"equal_mean_free_paths": {"1e-10_m3_C": 0.034, "percent_of_the_largest_component": 0.3}, "equal_relaxation_times": {"1e-10_m3_C": 0.029, "percent_of_the_largest_component": 0.4}}}, "copper_calculated_likewise": {"Hall_coefficient_at_295_K_1e-10_m3_C": {"with_the_phonons'_scattering": {"r²SCAN": -0.399, "PBEsol": -0.389, "RPBE": -0.477}, "equal_mean_free_paths": {"r²SCAN": -0.357, "PBEsol": -0.358, "LAK": -0.35, "HSE06": -0.375}, "equal_relaxation_times": {"r²SCAN": -0.452, "PBEsol": -0.453, "LAK": -0.444, "HSE06": -0.472}}, "transverse_magnetoresistance_at_100_T_nm_percent": {"r²SCAN": 0.027, "PBEsol": 0.027, "LAK": 0.027, "HSE06": 0.028}}, "structure_in_r²SCAN": {"conventional_cell": {"lengths_A": [3.1421, 3.1421, 24.2837], "angles_deg": [90.0, 90.0, 120.0]}, "primitive_vectors_A": [[3.1421, 0.0, 0.0], [-1.571, 2.7211, 0.0], [0.0, 0.0, 24.2837]], "fractional_sites": [["Nb", 0.0, 0.0, 0.157], ["Nb", 0.0, 0.0, 0.657], ["Nb", 0.0, 0.0, 0.843], ["Nb", 0.0, 0.0, 0.343], ["Nb", 0.3333, 0.6667, 0.0551], ["Nb", 0.6667, 0.3333, 0.5551], ["Nb", 0.6667, 0.3333, 0.9449], ["Nb", 0.3333, 0.6667, 0.4449], ["Al", 0.3333, 0.6667, 0.25], ["Al", 0.6667, 0.3333, 0.75], ["C", 0.0, 0.0, 0.0], ["C", 0.0, 0.0, 0.5], ["C", 0.3333, 0.6667, 0.6083], ["C", 0.6667, 0.3333, 0.1083], ["C", 0.6667, 0.3333, 0.3917], ["C", 0.3333, 0.6667, 0.8917]]}, "notes_on_the_results": {"doubts": ["In HSE06 the program warned of a possible lower state, with a gap or unpaired spins, though true metals can get that warning too. None was searched for.", "In r²SCAN its ρλ differs 2.1-fold between directions, so a polycrystal's Hall coefficient can lie far from this mean."]}, "run_times": ["r²SCAN relaxation of the crystal, with a search for lower electronic states, in our DFT code (16 atoms): 99 s on 32 vCPUs (AMD EPYC 9755).", "r²SCAN Fermi sheets at 295 K, with their orbits in a magnetic field, in our DFT code (16 atoms): 601 s on 16 vCPUs (AMD EPYC 9755).", "r²SCAN Fermi sheets at 0 K, with their orbits in a magnetic field, in our DFT code, 2 runs (16 atoms): 33 to 52 s each on 16 vCPUs (Intel Xeon).", "PBEsol Fermi sheets at 295 K, with their orbits in a magnetic field, in our DFT code (16 atoms): 226 s on 16 vCPUs (Intel Xeon).", "LAK Fermi sheets at 295 K, with their orbits in a magnetic field, in our DFT code (16 atoms): 131 s on 16 vCPUs (AMD EPYC 9R45).", "HSE06 Fermi sheets at 295 K, with their orbits in a magnetic field, in our DFT code (16 atoms): 272 s on 16 vCPUs (Intel Xeon).", "r²SCAN with spin–orbit coupling Fermi sheets at 295 K, with their orbits in a magnetic field, in our DFT code, in which at least one calculation stopped for want of memory: 414 s on 16 vCPUs (AMD EPYC).", "r²SCAN with spin–orbit coupling Fermi sheets at 295 K, with their orbits in a magnetic field, in our DFT code (16 atoms): 192 s on 16 vCPUs (Intel Xeon).", "r²SCAN with spin–orbit coupling Fermi sheets at 295 K, for the sum over their triangles, in our DFT code (16 atoms): 113 s on 16 vCPUs (AMD EPYC)."]}